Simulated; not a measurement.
{"material": "amorphous Si₅₅Mg₄₀Y₅ oxide", "family": "silicate glasses and oxynitrides", "design": {"base": "Si", "second": "Mg", "second_percent": 40, "third": "Y", "third_percent": 5, "fourth": null, "fourth_percent": 0, "nitrogen": 0}, "nominal_atomic_percent": {"Mg": 15.53, "O": 61.17, "Si": 21.36, "Y": 1.94}, "method": "The learned potential PET-MAD-S 1.6 cooled 6 melts of about 100 atoms (starting temperature 3700 to 4000 K) at 81 to 88 K/ps, with its pressure corrected to DFT's, to 45% of their starting temperature, and then to 300 K in a few ps. r²SCAN+rVV10 then relaxed each glass's atoms and volume at 0 K. Springs kept the hot anions from pairing. So fast a quench leaves more disorder than a real glass has, and the composition may really crystallise or unmix. VASP then calculated the cells in r²SCAN+rVV10 at one k-point, without spin. A cell counts as relaxed if no force is over 0.15 eV/Å. A learned potential proposes how the ions follow a strain or a field, and directions in which it slides are pinned. That can leave one cell's modulus a fifth too high. The moduli are Voigt's averages, an upper bound. Neighbours are counted within 1.32 times the cation's usual distance to its three nearest anions, and their means are over the cations. The mean bond length averages each kind of bond's median. The formation energy is from the elements' crystals and molecules, whose runs had their own cutoff and k-meshes, with no correction. The electrons' responses are plain r²SCAN's. The spectrum is of independent electrons on a finer mesh, with the empty bands raised by HSE06's shift. Tauc's line is fitted where α is 30,000 to 200,000 per cm, and no gap is given where it ends well below the cells' lowest transitions. The index is at 633 nm, from ε∞ in a finite field, with that spectrum's dispersion.", "check_against_measurements": {"summary": "Against measurements on dense films and bulk glasses of oxides and oxynitrides, this method's mean error, and its root-mean-square error in a change, were: density 1% low and 5% (45 cases); Young's modulus 18% low and 21% (29 cases); index 1% high and 3% (34 cases); dielectric constant κ 3% low and 37% (76 cases); Tauc gap 13% low and 23% (31 cases, and 1 with no value). Over amorphous materials of all sorts, they were 1% high and 2% for 50 bond lengths, and 1% high and 13% for 53 coordination numbers. No formation energy or thermal conductivity was compared.", "properties": {"density": {"bar": "met", "least_change_taken_as_resolved": "12%"}, "Young's modulus": {"bar": "missed, with an error in a change of 21% (23% among films), against a bar of 11% and 64% for predicting no change", "least_change_taken_as_resolved": "26%"}, "refractive index": {"bar": "missed, with an error in a change of 4.1% among films, against a bar of 3.5% and 19% for predicting no change", "least_change_taken_as_resolved": "7%"}, "dielectric constant κ": {"bar": "missed, with an error in a change of 37% (45% among films), against a bar of 15% and 90% for predicting no change", "least_change_taken_as_resolved": "45%"}, "Tauc gap": {"bar": "missed, with an error in a change of 23%, against a bar of 9% and 39% for predicting no change", "least_change_taken_as_resolved": "26%"}, "mean bond length": {"bar": "missed, with an error in a change of 2.7% among films, against a bar of 2% and 22% for predicting no change", "least_change_taken_as_resolved": "4%"}, "mean coordination number": {"bar": "missed, with an error in a change of 13% (15% among films), against a bar of 10% and 69% for predicting no change", "least_change_taken_as_resolved": "17%"}}}, "density_g_per_cm3": {"mean": 2.858, "standard_error": 0.041, "cells": 6}, "youngs_modulus_gpa": {"mean": 91.437, "standard_error": 3.374, "cells": 6}, "refractive_index": {"mean": 1.602, "standard_error": 0.01, "cells": 4}, "static_dielectric_constant": {"mean": 6.912, "standard_error": 0.255, "cells": 4}, "tauc_gap_ev": {"mean": 6.103, "standard_error": 0.057, "cells": 4}, "mean_coordination": {"mean": 4.408, "standard_error": 0.041, "cells": 6}, "mean_bond_length_angstrom": {"mean": 1.847, "standard_error": 0.007, "cells": 6}, "formation_energy_ev_per_atom": {"mean": -3.027, "standard_error": 0.007, "cells": 6}, "reuss_lower_bound_on_youngs_modulus_gpa": 85.407, "neighbours": {"Mg": {"O": {"number": 4.699, "median_distance_angstrom": 2.026}}, "O": {"Mg": {"number": 1.191, "median_distance_angstrom": 2.026}, "Si": {"number": 1.398, "median_distance_angstrom": 1.626}, "Y": {"number": 0.21, "median_distance_angstrom": 2.309}}, "Si": {"O": {"number": 4.008, "median_distance_angstrom": 1.626}}, "Y": {"O": {"number": 6.417, "median_distance_angstrom": 2.309}}}, "spectrum": {"note": "Near and below the gap it includes the defect states that so fast a quench leaves.", "photon_energy_ev": [5.1, 5.6, 6.1, 6.6, 7.1, 7.6, 8.1, 8.6, 9.1], "epsilon_2": [0.0, 0.003, 0.028, 0.089, 0.201, 0.425, 0.675, 0.931, 1.222]}, "notes_on_the_results": {"remarks": ["HSE06's highest filled and lowest empty levels at Γ, which may be a defect's, lie 5.78, 5.93, 5.72, 5.23 eV apart in the cells. It puts the six levels on each side of the gap 1.17 eV further apart, on average, than r²SCAN does.", "Tauc's line is fitted to the cells' mean r²SCAN spectrum of independent electrons, raised by that much, where α is 30,000 to 200,000 cm⁻¹. α first reaches 10,000 cm⁻¹ at 6.50 eV and 100,000 cm⁻¹ at 7.75 eV.", "The cells' own indices are 1.611, 1.615, 1.608, 1.573, and those cells' mean density is 2.871 g/cm³."]}, "run_times": ["melt and quench on the learned potential PET-MAD-S 1.6 (with VASP's single points, to correct its pressure), 6 runs (98 to 103 atoms): 3,385 to 6,738 s each on 4 vCPUs (AMD EPYC, Intel Xeon).", "r²SCAN+rVV10 relaxation in VASP, 6 runs (98 to 103 atoms): 188 to 518 s each on 16 vCPUs (AMD EPYC, Intel Xeon).", "r²SCAN response to a field in VASP, 4 runs (98 to 100 atoms): 1,047 to 1,472 s each on 16 vCPUs (AMD EPYC).", "r²SCAN+rVV10 force constants in VASP, 4 runs (98 to 100 atoms): 574 to 809 s each on 16 vCPUs (AMD EPYC).", "r²SCAN+rVV10 elastic constants in VASP, 6 runs (98 to 103 atoms): 728 to 1,226 s each on 16 vCPUs (AMD EPYC).", "HSE06 levels in VASP, 4 runs (98 to 100 atoms): 98 to 174 s each on 16 vCPUs (AMD EPYC, Intel Xeon).", "r²SCAN optical spectrum in VASP, 4 runs (98 to 100 atoms): 308 to 767 s each on 16 vCPUs (AMD EPYC, Intel Xeon)."]}